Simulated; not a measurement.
{"material": "amorphous C₆₆B₃₄ at 2.006 g/cm³", "nominal_atomic_percent": {"B": 34.0, "C": 66.0}, "how_its_cells_were_made": "Learned potentials (NEPs) cooled 6 melts of about 100 atoms (starting temperature 3800 to 4100 K) at 8.3 to 34 K/ps, at the stated density. Of several coolings of each, the amorphous one of lowest energy was annealed by the learned potential PET-MAD. The amorphous ones were 4 from NEP89. VASP, in r²SCAN+rVV10 without spin, then relaxed each glass's atoms at 0 K. Springs hindered gas molecules from forming while it was hot. The density is an input. So fast a quench leaves far more dangling bonds than a real film has, and the composition may really crystallise or unmix.", "cell": "Number 4 of 4. One cell's values scatter about the glass's.", "atoms_in_the_cell": {"B": 34, "C": 66}, "structure": {"method": "A learned potential's quench, last relaxed in r²SCAN+rVV10 by our DFT code.", "cubic_cell_side_angstrom": 9.866, "positions_angstrom": {"B": [[2.35, 2.87, 0.17], [3.79, 2.06, 2.46], [9.79, 2.12, 3.74], [7.2, 0.46, 3.97], [0.74, 1.08, 5.11], [6.16, 6.8, 7.63], [2.83, 5.56, 1.19], [3.86, 3.02, 7.94], [7.98, 2.68, 2.63], [1.82, 8.06, 1.04], [8.78, 1.26, 5.0], [0.08, 2.28, 8.12], [5.93, 7.37, 2.02], [5.89, 1.11, 8.07], [9.62, 8.46, 4.49], [9.39, 4.9, 2.83], [2.56, 6.65, 2.93], [3.56, 1.85, 4.29], [6.13, 7.76, 4.62], [9.05, 0.27, 2.2], [9.1, 9.46, 9.38], [4.5, 5.67, 8.57], [7.04, 0.36, 0.59], [8.03, 4.27, 3.86], [5.24, 9.56, 3.09], [5.32, 8.07, 9.86], [7.24, 5.71, 3.34], [7.89, 4.5, 7.66], [4.9, 5.76, 3.77], [6.66, 4.18, 0.6], [5.66, 3.27, 2.81], [9.35, 9.27, 6.83], [1.52, 6.26, 9.25], [0.15, 6.14, 0.73]], "C": [[0.85, 7.39, 4.52], [3.34, 3.06, 1.39], [9.28, 3.51, 3.16], [3.7, 4.39, 1.8], [1.19, 1.14, 3.42], [3.08, 2.0, 5.74], [4.16, 2.15, 6.69], [6.91, 5.44, 5.7], [0.69, 0.17, 2.46], [5.58, 8.71, 5.75], [7.33, 8.79, 3.8], [4.96, 2.13, 3.6], [8.69, 5.48, 0.13], [6.79, 2.93, 1.61], [1.06, 6.71, 3.29], [3.17, 7.0, 5.33], [5.38, 0.22, 5.6], [8.37, 2.11, 6.32], [1.34, 7.37, 6.96], [1.5, 5.13, 0.44], [7.25, 6.47, 1.9], [0.33, 8.21, 7.54], [8.36, 0.13, 8.02], [4.18, 9.27, 2.08], [7.05, 5.71, 7.06], [8.32, 1.29, 3.3], [4.4, 7.96, 1.37], [7.62, 4.22, 5.3], [0.85, 7.5, 0.0], [5.82, 3.59, 9.26], [5.16, 1.18, 6.71], [5.61, 0.79, 4.13], [2.95, 0.01, 2.33], [3.6, 6.57, 4.06], [4.0, 7.0, 6.51], [3.09, 7.12, 1.39], [8.81, 4.48, 8.93], [3.42, 6.29, 7.62], [5.22, 7.67, 6.69], [5.97, 2.14, 9.28], [2.06, 6.46, 7.84], [2.65, 1.13, 3.27], [9.53, 9.75, 5.39], [7.48, 5.52, 0.79], [8.5, 8.12, 3.5], [1.72, 9.39, 1.8], [0.01, 3.58, 9.02], [1.8, 7.34, 5.59], [4.75, 4.14, 8.58], [2.55, 2.46, 8.54], [6.47, 1.76, 0.69], [6.35, 6.2, 4.57], [5.4, 6.85, 8.95], [6.09, 8.36, 3.14], [1.15, 3.8, 0.02], [8.47, 9.86, 0.84], [9.79, 6.33, 2.39], [8.49, 7.04, 2.58], [6.93, 9.81, 8.35], [8.02, 3.47, 6.42], [4.8, 4.6, 2.75], [1.78, 1.74, 6.19], [0.22, 8.37, 8.94], [8.73, 1.49, 7.56], [6.32, 9.18, 9.44], [1.53, 2.01, 7.63]]}}, "density": {"method": "It's an input.", "g_per_cm3": 2.01}, "pressure": {"method": "The static pressure at that density, in r²SCAN+rVV10 by our DFT code.", "known_error": "It was within 1.5 GPa of VASP's in 19 films. It depends on the quench, and isn't a prediction of a deposited film's stress.", "gpa": -2.3}, "thermal_conductivity": {"method": "Calculated by the harmonic theory of Allen and Feldman, in r²SCAN+rVV10 without spin, by our plane-wave PAW DFT code. That relaxed the cell's atoms again at its volume, to 0.003 eV/Å, and found its force constants by perturbation theory, at 500 eV and the k-point (¼, ¼, ¼). They were interpolated to 4×4×4 wavevectors. The long-ranged forces of the Born charges are left out in this cell, where the filled and empty levels at that k-point, which may be a defect's, lie within 0.5 eV, and the levels there are smeared by 0.05 eV. A mode's diffusivity sums its couplings to the others by the heat flux, and we gave that sum's delta function a Gaussian's standard deviation of 2.4 meV, which is four spacings of the lower half of the modes. The modes have Bose–Einstein statistics, and the structure is frozen at every temperature. Anharmonicity, the long free paths of sound waves, any electrons' heat and a film's interfaces are left out.", "known_error": "It failed its check, and can read far too low. For 17 films of silicon nitride, silicon and carbon at room temperature, it gave a median 0.7 of the measured value, and 0.4 to 1.0 for eight in ten. It told them apart no better than one constant does. Hydrogenated silicon came out at a third of the measured value, and a bulk diamond-like carbon at under a tenth. Three carbon films read 0.8 to 1.5 at room temperature, and 0.4 to 0.9 at 100 K.", "cautions": ["Some of these results are doubtful; see the notes after them."], "at_300_k_w_per_m_k": 1.64, "along_x_y_and_z_at_300_k_w_per_m_k": [1.6, 1.6, 1.73], "by_temperature_w_per_m_k": {"100 K": 0.442, "150 K": 0.791, "200 K": 1.12, "250 K": 1.41, "300 K": 1.64, "400 K": 1.98, "500 K": 2.2, "600 K": 2.34}, "notes_on_the_results": {"cautions": ["In this cell, halving or doubling the Gaussian changes the value at 100 K by 15%."]}}, "notes_on_the_results": {"remarks": ["2 of the 6 melts ended with crystallites or stacked layers, and are left out."]}, "run_times": ["r²SCAN+rVV10 relaxation, perturbation theory and Allen–Feldman sums in our DFT code (100 atoms): 336 s on 16 vCPUs (AMD EPYC)."]}